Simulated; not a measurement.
{"formula": "GeS", "space_group": "Amm2", "property": "band gap", "method": {"name": "HSE06, without phonons or spin–orbit coupling", "program": "dft", "known_error": "In our tests HSE06 closed several narrow gaps, of up to 0.3 eV, and an optical one of 0.75 eV. A zero can also be false where the real crystal has a lower symmetry."}, "notes": ["The calculation keeps the crystal's symmetry, so it could miss a gap that needs orbitals or charges to order, or atoms to pair."], "structure": {"cell": {"a": 3.581, "b": 8.841, "c": 8.095}, "sites": [["Ge", "2a", 0, 0, 0], ["Ge", "4e", 0.5, 0.2109, 0.2693], ["S", "2b", 0.5, 0, 0.7946], ["S", "4d", 0, 0.2028, 0.4614]], "relaxed_in": "r²SCAN+rVV10", "starting_structure": "a calculated one from the Alexandria database"}, "values": {"band_gap_eV": 0.0}, "measured": ["Measured on GeS (orthorhombic): band gap 1.6 eV (indirect).", "Measured on GeS (orthorhombic, Pnma): band gap 1.8 eV."], "ground_state": {"method": "r²SCAN+rVV10", "program": "dft", "energy_above_hull_meV_per_atom": 115, "band_gap_eV": 0.0, "magnetic_order": "none"}, "notes_on_the_results": {"notes": ["The remaining notes are on the crystal's structure and ground state.", "Another structure of this formula, a measured one (COD 2107064) in space group Pnma, whose strongest bonds, judged by their lengths, form layers, lies 95 meV per atom below the crystal."]}, "run_times": {"this_property": ["HSE06 single point with band energies (6 atoms, 128 k-points, bands at 4 k-points): 17 s on 16 vCPUs (Intel Xeon)."]}}